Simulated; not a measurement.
{"formula": "Zn2InTaN4", "space_group": "Pmn2_1", "property": "Pockels effect", "method": {"name": "r²SCAN perturbation theory for χ⁽²⁾, the Raman tensors, the Born charges and the vibrations at Γ, in a clamped cell at 0 K and at low optical frequency", "program": "The DFT code, with our own scripts for combining those by Veithen, Gonze and Ghosez's formula", "known_error": "In our tests on ten bulk crystals with gaps over 1.5 eV in r²SCAN, a main entry was typically 16% from the measured one and 0.6 to 1.3 times it, but three or four times off against films of AlN and GaN, and other entries were rougher."}, "notes": ["r is in Voigt's notation, with x, y and z along a, b and c. Symmetry gives the entries that aren't listed, and all change sign in the inverted crystal.", "Each largest value is over all polarisations of the light and directions of the field. The field's sense, which isn't given, is the one that makes r positive, and its parts' signs follow that.", "A field E changes the refractive index n by −n³rE/2.", "The values leave out spin–orbit coupling.", "The remaining notes are on the crystal's structure and ground state.", "The gap in r²SCAN is typically 20 to 30% too narrow, by our tests."], "values": {"largest_r_pm_per_V": 1.61, "largest_n3r_pm_per_V": 26.0, "largest_n3r_over_the_permittivity_along_the_field_pm_per_V": 2.08, "of_the_largest_r": {"light_polarised": "along c", "field": "along c", "electrons_part_pm_per_V": 1.39, "ions_part_pm_per_V": 0.23, "clamped_permittivity_along_the_field": 13.1, "vibrations_that_give_most": [{"frequency_cm-1": 454, "part_pm_per_V": -0.52, "kinetic_energy": "92% on N"}, {"frequency_cm-1": 665, "part_pm_per_V": 0.29, "kinetic_energy": "94% on N"}]}, "of_the_largest_n3r_over_the_permittivity": {"light_polarised": "at θ = 35° from z and φ = 0° from x", "field": "at θ = 72° from z and φ = 180° from x", "refractive_index": 2.512, "r_pm_per_V": 1.54, "electrons_part_pm_per_V": 1.05, "ions_part_pm_per_V": 0.49, "clamped_permittivity_along_the_field": 11.8, "vibrations_that_give_most": [{"frequency_cm-1": 648, "part_pm_per_V": 0.3, "kinetic_energy": "92% on N"}, {"frequency_cm-1": 454, "part_pm_per_V": -0.13, "kinetic_energy": "92% on N"}]}, "r_pm_per_V": {"r33": -1.61, "r51": 1.52, "r13": 1.48, "r23": 1.12, "r42": 1.1}, "electrons_parts_pm_per_V": {"r33": -1.39, "r51": 0.97, "r13": 1.0, "r23": 0.92, "r42": 0.85}, "ions_parts_pm_per_V": {"r33": -0.23, "r51": 0.55, "r13": 0.48, "r23": 0.2, "r42": 0.25}, "refractive_indices_for_light_polarised": {"along a": 2.483, "along b": 2.429, "along c": 2.527}}, "structure": {"cell": {"a": 6.777, "b": 5.769, "c": 5.419}, "sites": [["Zn", "4b", 0.249, 0.1678, 0], ["In", "2a", 0, 0.3282, 0.4992], ["Ta", "2a", 0, 0.6768, 0.0015], ["N", "2a", 0, 0.3522, 0.8986], ["N", "2a", 0, 0.6815, 0.3596], ["N", "4b", 0.2342, 0.8355, 0.8777]], "relaxed_in": "r²SCAN", "starting_structure": "a calculated one from the Alexandria database"}, "ground_state": {"method": "r²SCAN", "program": "dft", "energy_above_hull_meV_per_atom": 0, "magnetic_order": "none"}, "notes_on_the_results": {"notes": ["The electrons' response keeps r²SCAN's own gap, which is about 2.1 eV on its k-mesh, though a mesh can miss the band edges. The cell is clamped, as above its acoustic resonances, so the part that a piezoelectric strain adds is left out.", "The product n³r is largest for about the same light and field as r."]}, "run_times": {"this_property": ["r²SCAN DFPT Raman tensors and χ⁽²⁾ with their ground state (16 atoms, 80 k-points, 150-point k-mesh for the density and further k-points of its own for the field's response): 2.8 min on 16 vCPUs (Intel Xeon).", "r²SCAN DFPT Γ-point phonons, permittivity and Born charges with their ground state (16 atoms, 72 k-points, further k-points of its own for the field's response): 72 s on 16 vCPUs (Intel Xeon).", "Together these used 64 vCPU-minutes."]}}